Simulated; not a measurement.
{"material": "amorphous SiO₂/largely crystalline HfO₂ with an oxide layer of 75% La and 25% Tc", "family": "dipole layers between amorphous silica and largely crystalline hafnia", "design": {"dopant": "La", "codopant": "Tc", "share": 25}, "added_cations_1e14_per_cm2": {"La": 5.44, "Tc": 1.81}, "method": "Learned potentials made this structure. NEP89 quenched the two films, and PET-MAD relaxed them, and then, with every mass set to 25 u, melted the middle of the stack at 5000 K, held it at 3200 K for 4.5 ps, cooled it to 1400 K in 9 ps and then to 100 K, and relaxed it. r²SCAN at 500 eV (PAW, Γ point, dipole correction) then relaxed it for up to 12 steps, towards 0.12 eV/Å. Atoms tagged 0 stayed where the potentials put them, and those tagged 2 moved as one body. The undoped stacks' and crystalline oxides' values were calculated beforehand in the DFT code, with the same PAW files. A threshold shift is the vacuum step of a blank, which is the same stack with a layer of HfO₂, less this stack's. In trials with Tc alone, no chain of bonds joined the silica to the hafnia in 8 of 11 cells. The shift of such a cell is that of two separate faces with the oxide between them, and not of a bonded gate stack.", "check_against_measurements": "This method missed its check: for six elements, differences between mean shifts were 0.32 V off, where 0.25 was allowed and predicting no change gives 0.44. That supports a large change's direction, and not its size. The other quantities are unchecked. No measured shift was compared for Tc.", "limits": "There is no silicon channel, gate metal or fixed charge, and the layer was put at the interface by hand. The potentials have no explicit long-range electrostatics. PET-MAD's energies favour large dipoles more than r²SCAN's do, so it probably exaggerates differences between layers. The slab's free faces can set its gap. The melt's height is fixed by an assumed volume for each oxide, which the added thickness mostly repeats.", "note": "This is one small glass. Its step scatters from glass to glass by 0.6 to 1.2 V, depending on the layer, so only the mean of many is a prediction. A state's shares are as the DFT code divides it among the atoms, and another division would give other shares.", "zero_of_the_shifts": "The blank only adds HfO₂ to HfO₂, which should shift nothing, yet its vacuum step lies 0.26 ± 0.05 V from that of the stack with no layer, for an unknown cause. So the zero of these shifts is unsure by about that much, and those from the blank were mostly more negative than the measured ones.", "threshold_shift_of_all_cells_V": {"mean": -0.511, "standard_error": 0.071, "cells": 113, "mean_from_the_stack_with_no_layer": -0.247}, "left_out_of_the_mean_because": "the gap was under 0.2 eV", "r2SCAN": {"vacuum_step_hafnia_less_silica_eV": -0.764, "slab_gap_eV": 0.123, "highest_filled_state_shares": {"O": 0.83, "Si": 0.01, "Hf": 0.01, "La": 0.14, "Tc": 0.02}, "lowest_empty_state_shares": {"O": 0.52, "Si": 0.02, "Hf": 0.0, "La": 0.01, "Tc": 0.46}, "threshold_shift_V": -0.601, "largest_force_left_eV_per_angstrom": 0.077, "dopants": {"La": {"effective_coordination_number": 4.56, "oxygen_bond_angstrom": 2.375, "share_of_its_oxygens_on_Si": 0.2, "share_of_its_oxygens_on_Hf": 0.64}, "Tc": {"effective_coordination_number": 3.87, "oxygen_bond_angstrom": 1.731, "share_of_its_oxygens_on_Si": 0.25, "share_of_its_oxygens_on_Hf": 0.12}}, "Si_O_Si_bridges": 43, "oxygens_on_one_Si": 10, "O_O_bonds": 0}, "structure_from_the_learned_potentials": {"cell_angstrom": [10.5, 10.5, 31.0], "elements": "O O O O O Si Si O Si Si Si Si O O O O O O Si O O O Si O Si Si O Si Si O O O O O O Si O O O O Si O O O O Si Si Si O O O Si Si Si O O O O O O O Si O O O Si O O Si Si O O Hf O O O Hf Hf O O O O Hf O O Hf O O Hf O Hf O O O Hf O O O O O Hf Hf O O O O O O O Hf O O O O O O O Hf Hf Hf Hf O O O O O Hf O O Hf Hf O O Hf Hf O O Hf Hf O Hf Hf O O O O La O O O La O Tc O La Tc O La O La O O La O O O O O", "tags": "000111011101001011000011101100111010001100010100101011000010011110001111122112112121112111222211122221122222211211121122211122222212112112111221111111111111111111111111", "positions_angstrom": [[0.65, 7.372, 8.935], [7.923, 1.244, 9.163], [8.606, 9.774, 6.15], [1.52, 4.181, 13.478], [3.209, 1.284, 11.079], [6.729, 6.349, 10.243], [7.054, 9.508, 6.593], [7.664, 5.726, 11.502], [8.529, 2.692, 9.391], [8.189, 4.191, 11.874], [3.577, 5.791, 7.525], [3.807, 8.068, 12.083], [9.646, 9.429, 8.458], [1.666, 3.479, 5.598], [0.894, 8.443, 11.031], [0.365, 2.667, 7.696], [9.366, 9.673, 10.718], [3.738, 7.418, 10.61], [6.63, 6.561, 7.328], [2.725, 1.775, 7.22], [2.504, 6.864, 6.926], [7.392, 6.573, 8.773], [0.912, 4.288, 12.019], [1.477, 3.169, 10.906], [7.079, 1.79, 12.967], [6.426, 0.661, 8.901], [5.497, 0.301, 10.124], [9.587, 0.71, 11.188], [10.016, 9.482, 6.89], [9.395, 3.806, 5.826], [9.826, 2.014, 10.123], [0.984, 5.841, 11.444], [7.323, 3.413, 12.999], [0.58, 0.2, 6.707], [6.571, 7.77, 11.04], [1.262, 1.297, 7.71], [8.175, 3.65, 8.139], [7.003, 2.709, 5.899], [7.708, 3.475, 10.513], [5.392, 5.505, 10.046], [0.353, 3.848, 6.55], [1.536, 0.612, 9.138], [5.041, 6.431, 7.617], [4.218, 9.636, 12.121], [3.737, 4.37, 6.78], [0.957, 7.294, 12.19], [5.783, 1.675, 6.208], [3.136, 2.977, 6.214], [6.872, 1.238, 14.432], [4.432, 2.27, 5.481], [9.226, 2.37, 15.674], [7.929, 3.869, 6.552], [3.775, 5.754, 10.376], [1.655, 1.553, 10.688], [6.676, 9.743, 8.166], [6.801, 7.912, 6.423], [5.627, 1.62, 7.843], [6.175, 0.134, 5.767], [0.194, 4.633, 16.711], [0.434, 5.36, 7.166], [0.163, 8.031, 6.473], [10.428, 8.728, 9.747], [2.451, 7.661, 12.892], [8.33, 1.092, 12.162], [4.949, 7.318, 13.065], [0.928, 6.899, 7.379], [2.892, 5.455, 8.957], [7.207, 5.324, 6.441], [4.587, 0.549, 11.4], [2.153, 2.242, 18.173], [3.527, 5.009, 11.738], [3.371, 1.411, 17.395], [1.592, 0.282, 21.138], [1.558, 0.027, 23.506], [10.302, 8.132, 25.516], [6.846, 4.05, 21.253], [3.788, 8.119, 16.756], [3.305, 1.444, 23.989], [3.35, 9.578, 20.751], [4.791, 9.874, 16.106], [6.806, 0.074, 25.46], [10.361, 1.193, 21.839], [10.303, 6.692, 23.992], [2.356, 6.484, 16.108], [7.21, 8.982, 13.519], [8.372, 5.383, 21.326], [5.053, 7.807, 23.702], [5.001, 8.808, 18.432], [4.182, 7.811, 20.162], [3.622, 6.644, 21.808], [5.054, 9.28, 25.091], [8.565, 5.279, 23.506], [3.304, 0.075, 25.462], [8.551, 7.805, 23.704], [5.077, 0.309, 17.983], [3.249, 1.314, 21.972], [2.373, 3.848, 18.277], [6.8, 8.133, 25.519], [5.054, 2.558, 23.699], [6.806, 5.323, 25.461], [5.054, 4.03, 25.089], [1.266, 4.757, 21.468], [0.257, 7.149, 17.971], [10.307, 5.324, 25.466], [3.304, 5.325, 25.464], [3.305, 8.135, 25.516], [8.565, 0.027, 23.506], [1.556, 5.277, 23.507], [10.306, 0.073, 25.464], [1.224, 0.41, 15.896], [9.927, 3.92, 21.236], [8.554, 2.556, 23.704], [8.008, 4.514, 16.774], [10.22, 6.516, 21.864], [0.64, 0.776, 11.712], [1.554, 7.805, 23.705], [1.766, 1.509, 19.583], [1.796, 5.761, 17.907], [3.303, 6.695, 23.991], [6.802, 6.694, 23.992], [1.554, 9.28, 25.091], [0.822, 9.111, 20.426], [5.149, 1.304, 19.708], [3.131, 4.056, 21.269], [5.059, 0.031, 23.506], [10.306, 2.883, 25.513], [8.555, 9.279, 25.091], [6.802, 2.884, 25.515], [1.557, 2.556, 23.702], [1.557, 4.029, 25.091], [7.583, 9.018, 21.831], [3.306, 2.883, 25.516], [6.916, 0.724, 21.857], [4.875, 4.958, 21.37], [6.803, 1.446, 23.99], [0.88, 1.967, 17.165], [5.797, 8.966, 20.998], [8.558, 4.029, 25.09], [4.877, 0.326, 21.333], [8.26, 7.939, 16.492], [10.3, 7.53, 19.895], [10.306, 1.442, 23.989], [5.055, 5.28, 23.505], [4.429, 3.55, 14.999], [7.311, 6.267, 14.007], [6.889, 0.752, 17.566], [8.573, 2.01, 20.718], [8.7, 8.905, 20.361], [5.304, 6.088, 19.811], [10.043, 10.008, 15.448], [4.33, 1.463, 14.767], [2.195, 0.953, 14.389], [6.81, 7.451, 12.927], [1.25, 5.925, 19.938], [0.035, 7.703, 15.644], [9.386, 3.503, 16.916], [5.168, 6.855, 16.221], [6.896, 6.677, 17.693], [9.75, 4.082, 12.116], [7.76, 10.144, 15.84], [5.545, 1.474, 12.348], [2.01, 9.164, 16.363], [3.454, 5.236, 14.146], [9.196, 2.83, 18.496], [10.372, 7.381, 13.348], [7.086, 6.905, 21.961], [8.604, 6.233, 19.586], [3.102, 7.199, 18.531]]}, "structure_after_r2SCAN": {"cell_angstrom": [10.5, 10.5, 31.0], "elements": "O O O O O Si Si O Si Si Si Si O O O O O O Si O O O Si O Si Si O Si Si O O O O O O Si O O O O Si O O O O Si Si Si O O O Si Si Si O O O O O O O Si O O O Si O O Si Si O O Hf O O O Hf Hf O O O O Hf O O Hf O O Hf O Hf O O O Hf O O O O O Hf Hf O O O O O O O Hf O O O O O O O Hf Hf Hf Hf O O O O O Hf O O Hf Hf O O Hf Hf O O Hf Hf O Hf Hf O O O O La O O O La O Tc O La Tc O La O La O O La O O O O O", "tags": "000111011101001011000011101100111010001100010100101011000010011110001111122112112121112111222211122221122222211211121122211122222212112112111221111111111111111111111111", "positions_angstrom": [[0.65, 7.372, 8.935], [7.923, 1.244, 9.163], [8.606, 9.774, 6.15], [1.53, 4.096, 13.482], [3.225, 1.235, 11.081], [6.712, 6.266, 10.209], [7.054, 9.508, 6.593], [7.609, 5.7, 11.597], [8.52, 2.696, 9.398], [8.204, 4.111, 11.934], [3.577, 5.791, 7.525], [3.784, 8.028, 12.096], [9.646, 9.429, 8.458], [1.666, 3.479, 5.598], [0.811, 8.356, 11.077], [0.365, 2.667, 7.696], [9.363, 9.671, 10.702], [3.787, 7.344, 10.64], [6.63, 6.561, 7.328], [2.725, 1.775, 7.22], [2.504, 6.864, 6.926], [7.392, 6.573, 8.773], [0.941, 4.23, 12.022], [1.489, 3.126, 10.892], [7.104, 1.67, 13.018], [6.426, 0.661, 8.901], [5.521, 0.319, 10.148], [9.598, 0.7, 11.169], [10.016, 9.482, 6.89], [9.395, 3.806, 5.826], [9.814, 2.028, 10.135], [1.05, 5.766, 11.423], [7.346, 3.304, 13.038], [0.58, 0.2, 6.707], [6.529, 7.676, 11.033], [1.262, 1.297, 7.71], [8.175, 3.65, 8.139], [7.003, 2.709, 5.899], [7.719, 3.536, 10.511], [5.398, 5.407, 10.01], [0.353, 3.848, 6.55], [1.536, 0.612, 9.138], [5.041, 6.431, 7.617], [4.249, 9.571, 12.104], [3.737, 4.37, 6.78], [0.951, 7.194, 12.213], [5.783, 1.675, 6.208], [3.136, 2.977, 6.214], [6.992, 0.984, 14.436], [4.432, 2.27, 5.481], [9.324, 1.894, 15.785], [7.929, 3.869, 6.552], [3.778, 5.682, 10.379], [1.678, 1.513, 10.687], [6.676, 9.743, 8.166], [6.801, 7.912, 6.423], [5.627, 1.62, 7.843], [6.175, 0.134, 5.767], [0.318, 4.12, 16.831], [0.434, 5.36, 7.166], [0.163, 8.031, 6.473], [10.406, 8.699, 9.757], [2.447, 7.61, 12.893], [8.336, 1.061, 12.132], [4.97, 7.3, 13.114], [0.928, 6.899, 7.379], [2.892, 5.455, 8.957], [7.207, 5.324, 6.441], [4.602, 0.52, 11.434], [2.325, 1.714, 18.26], [3.592, 4.932, 11.742], [3.606, 0.945, 17.509], [1.776, -0.301, 21.189], [1.741, -0.643, 23.576], [10.485, 7.462, 25.586], [7.056, 3.441, 21.295], [3.917, 7.638, 16.814], [3.488, 0.774, 24.059], [3.53, 9.006, 20.719], [4.942, 9.395, 16.175], [6.99, -0.596, 25.53], [10.542, 0.575, 21.908], [10.486, 6.022, 24.062], [2.459, 6.032, 16.15], [7.466, 8.657, 13.424], [8.564, 4.788, 21.373], [5.237, 7.137, 23.772], [5.241, 8.213, 18.456], [4.364, 7.213, 20.223], [3.813, 6.041, 21.854], [5.238, 8.61, 25.161], [8.748, 4.608, 23.576], [3.487, -0.596, 25.532], [8.734, 7.134, 23.774], [5.27, -0.247, 18.079], [3.435, 0.676, 22.04], [2.519, 3.323, 18.34], [6.984, 7.463, 25.588], [5.237, 1.888, 23.769], [6.989, 4.653, 25.531], [5.238, 3.36, 25.159], [1.465, 4.185, 21.506], [0.404, 6.617, 18.035], [10.49, 4.653, 25.536], [3.488, 4.655, 25.534], [3.488, 7.464, 25.586], [8.748, -0.643, 23.576], [1.74, 4.607, 23.577], [10.49, -0.598, 25.534], [1.397, -0.06, 15.909], [10.135, 3.341, 21.264], [8.738, 1.885, 23.774], [8.109, 4.093, 16.856], [10.407, 5.91, 21.921], [0.647, 0.749, 11.698], [1.737, 7.135, 23.775], [1.949, 0.97, 19.661], [1.948, 5.242, 17.965], [3.486, 6.024, 24.061], [6.985, 6.024, 24.062], [1.738, 8.61, 25.161], [0.997, 8.539, 20.458], [5.411, 0.691, 19.816], [3.33, 3.475, 21.3], [5.242, -0.639, 23.576], [10.489, 2.213, 25.583], [8.738, 8.608, 25.161], [6.986, 2.214, 25.585], [1.74, 1.885, 23.772], [1.74, 3.359, 25.161], [7.751, 8.392, 21.941], [3.49, 2.213, 25.585], [7.105, 0.083, 21.942], [5.074, 4.364, 21.412], [6.987, 0.775, 24.06], [1.065, 1.404, 17.248], [5.965, 8.328, 21.083], [8.741, 3.359, 25.16], [5.063, -0.312, 21.412], [8.364, 7.554, 16.516], [10.472, 6.954, 19.977], [10.489, 0.772, 24.059], [5.239, 4.61, 23.575], [4.514, 3.252, 14.996], [7.123, 6.082, 14.051], [7.027, 0.298, 17.571], [8.731, 1.42, 20.822], [8.873, 8.328, 20.482], [5.485, 5.503, 19.845], [10.209, 9.573, 15.447], [4.518, 1.124, 15.013], [2.441, 0.545, 14.454], [6.78, 7.234, 12.877], [1.446, 5.385, 19.985], [0.17, 7.254, 15.726], [9.463, 3.044, 17.02], [5.262, 6.386, 16.152], [7.027, 6.248, 17.746], [9.764, 4.075, 12.134], [7.954, 9.794, 15.825], [5.556, 1.391, 12.429], [2.153, 8.698, 16.424], [3.561, 4.952, 14.201], [9.293, 2.347, 18.585], [10.381, 7.164, 13.374], [7.257, 6.264, 22.031], [8.76, 5.681, 19.641], [3.285, 6.661, 18.56]]}, "run_times": ["melt and quench of 2 cells with the learned potential PET-MAD, 64 runs (168 atoms): 2,134 to 11,784 s each on 4 vCPUs (AMD EPYC, Intel Xeon).", "r²SCAN relaxation, 128 runs (168 atoms): 155 to 1,141 s each on 16 vCPUs (AMD EPYC, Intel Xeon).", "HSE06 single point, 4 runs (168 atoms): 984 to 2,833 s each on 16 vCPUs (AMD EPYC, Intel Xeon)."]}